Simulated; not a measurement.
{"formula": "Sr6PtAu2", "space_group": "P2_1/c", "property": "electric field gradients and quadrupole couplings", "method": {"name": "r²SCAN", "program": "dft", "known_error": "These runs use's own PAW data, which differ from the ground state's."}, "notes": ["The gradients are for atoms at rest. Vzz is the tensor's principal value of largest size. A coupling is the size of eQVzz/h, for the isotope's tabulated quadrupole moment Q (Stone, IAEA, INDC(NDS)-0833, 2021). A site's number counts its element's sites in the structure's order.", "Spin–orbit coupling is left out, which can move the gradients at and beside Pt and Au. In our tests it moved some heavy elements' by next to nothing, and Bi's in Bi₂Se₃ by over half.", "We haven't compared a gradient at Pt with measurement, so the known error doesn't cover it."], "caution": "Some of these results are doubtful; see the notes after them.", "structure": {"cell": {"a": 7.493, "b": 8.141, "c": 13.049, "beta": 121.18}, "sites": [["Sr", "4e", 0.0803, 0.0544, 0.2428], ["Sr", "4e", 0.2489, 0.6861, 0.0794], ["Sr", "4e", 0.3858, 0.1776, 0.0647], ["Pt", "2a", 0, 0, 0], ["Au", "4e", 0.3165, 0.1104, 0.7658]], "relaxed_in": "r²SCAN", "starting_structure": "a calculated one from the Alexandria database"}, "values": {"sites": {"Sr1": {"Vzz_1e21_V_per_m2": 3.16, "asymmetry": 0.6, "isotope": "87Sr", "quadrupole_coupling_size_MHz": 23.3, "highest_NQR_line_MHz": 3.77}, "Sr2": {"Vzz_1e21_V_per_m2": -3.87, "asymmetry": 0.83, "isotope": "87Sr", "quadrupole_coupling_size_MHz": 28.5, "highest_NQR_line_MHz": 4.48}, "Sr3": {"Vzz_1e21_V_per_m2": -2.22, "asymmetry": 0.8, "isotope": "87Sr", "quadrupole_coupling_size_MHz": 16.4, "highest_NQR_line_MHz": 2.58}, "Pt": {"Vzz_1e21_V_per_m2": -5.33, "asymmetry": 0.22}, "Au": {"Vzz_1e21_V_per_m2": -8.11, "asymmetry": 0.49, "Vzz_axis": "at 89° to its shortest bond (to Sr)", "isotope": "197Au", "quadrupole_coupling_size_MHz": 107, "highest_NQR_line_MHz": 55.7}}}, "ground_state": {"method": "r²SCAN", "program": "dft", "energy_above_hull_meV_per_atom": 17, "magnetic_order": "none"}, "notes_on_the_results": {"notes": ["By Löwdin's projections in the DFT code, Au's d orbitals hold 9.71 electrons, and dxy + dx²−y² − (dxz + dyz)/2 − dz² is −0.01, with z along the axis of Vzz. These counts move charge from anions to cations, so they compare only between sites with like neighbours, and to about 0.03 electron. A positive imbalance makes Vzz more positive, but uneven p orbitals, which aren't counted, often outweigh it.", "The gradient at Pt is what is left of large parts that cancel.", "The gradient at Au is less sure than the known error says. Those of linear gold(I) were 11 to 38% too small, and those of square-planar gold(III) up to 1.9 mm/s off, most of all where the measured one is near zero.", "At Sr1, Sr2, Sr3 and Pt, a coarser mesh of k-points may change the gradient by up to a quarter, or by 0.04 × 10²¹ V/m² where it is small.", "Where the asymmetry is near 1, Vzz's sign and axis say little."]}, "run_times": {"this_property": ["r²SCAN single point with electric field gradients (18 atoms, 280 k-points): 2.1 min on 16 vCPUs (Intel Xeon).", "r²SCAN single point with electric field gradients on a coarser k-mesh as a check (18 atoms, 126 k-points): 2.5 min on 4 vCPUs (Intel Xeon).", "r²SCAN single point (18 atoms, 126 k-points): 76 s on 16 vCPUs (Intel Xeon).", "Together these used 64 vCPU-minutes."]}}